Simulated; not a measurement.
{"formula": "La3Ir7Ga2", "space_group": "R-3m", "property": "orbital make-up of the electronic states", "method": {"name": "r²SCAN, with Löwdin's projections of the states", "program": "our DFT code", "known_error": "In our tests on 61 crystals, our DFT code and VASP agreed within 0.05 eV on a centre and 1 point on a share nine times in ten, but another choice of orbitals often changes a share by 10 to 60% of itself, and typically moves a centre by 0.1 eV, or by 0.3 for an early metal's d and 0.7 for a metal's p."}, "notes": ["Our DFT code projects the states on free atoms' orbitals, made orthogonal by Löwdin's method, and our own script averages over energy, so counts and shares are approximate.", "A shell's centre is the mean energy of the middle 80% of its filled states, over all its element's atoms, and its marks are the means around their 10% and 90% points. Its count includes its share of the bonds, so a formally empty shell has one too.", "Energies are from the Fermi level, and states are counted down to −12 eV, or −17 for La 5d, Ga 4s and Ga 4p. A shell may have gaps between its marks, so its centre is a mean and needn't be a level. Weight in a distant band can pull a mark far out, and the centre too.", "Densities of states are of both spins, and are converged to about 5%, except beside narrow peaks and in dips. Those at the Fermi level are averaged over about 0.1 eV, so beside a steep edge they take in its tail.", "The rest of the states lies in shells that aren't named, such as most elements' outer s, or in no orbital, as between the atoms. Most metals' empty p shells aren't projected on, so their neighbours' counts and shares take in part of that weight.", "The d shell of La is wide enough to take in part of the neighbours' states, so its weight in the filled states and at the Fermi level can be too high.", "The f shell of La is empty in the free atom, so its count is mixed in from other states, and its weight in the filled states and at the Fermi level depends much on the projection.", "These states are calculated without spin–orbit coupling, which would split Ir 5d."], "values": {"filled_shells": {"La 5d": {"electrons_per_atom": 2.2, "centre_eV": -3.04, "lower_mark_eV": -6.2, "upper_mark_eV": -0.7}, "La 4f": {"electrons_per_atom": 0.2, "centre_eV": -2.07, "lower_mark_eV": -4.5, "upper_mark_eV": -0.4}, "Ir 5d": {"electrons_per_atom": 7.9, "centre_eV": -2.86, "lower_mark_eV": -5.1, "upper_mark_eV": -0.9}, "Ga 4s": {"electrons_per_atom": 1.1, "centre_eV": -7.38, "lower_mark_eV": -9.4, "upper_mark_eV": -2.3}, "Ga 4p": {"electrons_per_atom": 2.1, "centre_eV": -4.07, "lower_mark_eV": -7.2, "upper_mark_eV": -1.2}}, "states_at_the_fermi_level_per_eV_per_atom": 0.59, "mean_states_per_eV_per_atom_in_ranges_from_the_fermi_level": {"−1.5 to 0 eV": 0.92, "−0.3 to 0 eV": 0.59, "0 to 0.3 eV": 0.55, "0 to 1.5 eV": 0.54}, "shares_at_the_fermi_level_percent": {"Ir 5d": 53, "La 5d": 23, "Ga 4p": 7, "La 4f": 3, "Ga 4s": 2, "the rest": 12}, "states_at_the_fermi_level_per_eV_per_atom_of_its_element": {"La 5d": 0.55, "La 4f": 0.065, "Ir 5d": 0.54, "Ga 4s": 0.056, "Ga 4p": 0.24}}, "structure": {"cell": {"a": 5.549, "c": 24.749}, "sites": [["La", "3a", 0, 0, 0], ["La", "6c", 0, 0, 0.1406], ["Ir", "3b", 0, 0, 0.5], ["Ir", "18h", 0.1646, 0.8354, 0.2527], ["Ga", "6c", 0, 0, 0.3353]], "relaxed_in": "r²SCAN", "starting_structure": "a calculated one from the Alexandria database"}, "ground_state": {"method": "r²SCAN", "program": "our DFT code", "energy_above_hull_meV_per_atom": 0, "magnetic_order": "none"}, "notes_on_the_results": {"notes": ["Within 1.5 eV of the Fermi level the density of states, per eV and atom and averaged over about 0.1 eV, is highest (1.58) at −1.10 eV. Within 1.5 eV of the Fermi level it is lowest (0.27) at +1.05 eV."]}, "run_times": {"this_property": ["Our DFT code, r²SCAN single point with density of states (12 atoms, 8×8×8 k-mesh, 14×14×14 k-mesh for the density of states): 40 s on 16 vCPUs (AMD EPYC)."]}}